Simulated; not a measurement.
{"formula": "Eu2SnO4", "space_group": "Pbam", "property": "electric field gradients and quadrupole couplings", "method": {"name": "r²SCAN", "program": "dft", "known_error": "In our tests on 74 crystals, none a known magnet or with a U, 83 quadrupole couplings lay typically 10% from the measured ones, but small ones can be far off, and in four salts with nearly degenerate d orbitals Fe's Mössbauer splittings were mostly 1.6 to 3 times too large."}, "notes": ["The gradients are for atoms at rest. Vzz is the tensor's principal value of largest size. A coupling is the size of eQVzz/h, for the isotope's tabulated quadrupole moment Q (Stone, IAEA, INDC(NDS)-0833, 2021). A site's number counts its element's sites in the structure's order.", "Spin–orbit coupling is left out, which can move the gradients at and beside Eu and Sn. In our tests it moved some heavy elements' by next to nothing, and Bi's in Bi₂Se₃ by over half.", "We haven't compared a gradient at Eu with measurement, so the known error doesn't cover it.", "The gradients are those of the magnetic state, whose order, uneven filling of the orbitals or slight distortion can give a site a gradient or an asymmetry that the structure's symmetry forbids. Where it makes a site's atoms differ, the largest is given. An NQR line leaves out the hyperfine field of that order, which would split it.", "The remaining notes are on the crystal's structure and ground state.", "r²SCAN puts Eu's filled 4f levels too high, which narrows the gap of a compound of divalent Eu or closes it, and its volume can be 5% too small.", "Without a U, r²SCAN can turn an insulating oxide or halide with moments into a metal.", "r²SCAN can choose the wrong magnetic order in a metal."], "caution": "Some of these results are doubtful; see the notes after them.", "structure": {"cell": {"a": 6.042, "b": 9.982, "c": 3.375}, "sites": [["Eu", "4g", 0.0671, 0.3232, 0], ["Sn", "2b", 0, 0, 0.5], ["O", "4g", 0.2132, 0.05, 0], ["O", "4h", 0.1314, 0.8106, 0.5]], "relaxed_in": "r²SCAN", "starting_structure": "a calculated one from the Open Quantum Materials Database"}, "values": {"sites": {"Eu": {"Vzz_1e21_V_per_m2": -17.5, "asymmetry": 0.04, "isotope": "151Eu", "quadrupole_coupling_size_MHz": 381, "highest_NQR_line_MHz": 114}, "Sn": {"Vzz_1e21_V_per_m2": -12.4, "asymmetry": 0.87}, "O1": {"Vzz_1e21_V_per_m2": 6.14, "asymmetry": 0.66, "Vzz_axis": "along c", "isotope": "17O", "quadrupole_coupling_size_MHz": 3.8, "highest_NQR_line_MHz": 1.06}, "O2": {"Vzz_1e21_V_per_m2": 6.06, "asymmetry": 0.28, "Vzz_axis": "towards a neighbouring Sn", "isotope": "17O", "quadrupole_coupling_size_MHz": 3.75, "highest_NQR_line_MHz": 1.11}}}, "ground_state": {"method": "r²SCAN", "program": "dft", "energy_above_hull_meV_per_atom": 122, "magnetic_order": "ferromagnetic"}, "notes_on_the_results": {"notes": ["By Löwdin's projections, O1's p orbital along the axis of Vzz holds 1.57 electrons, and the two across it 1.71 each on average; O2's p orbital along the axis of Vzz holds 1.56 electrons, and the two across it 1.70 each on average. These counts move charge from anions to cations, so they compare only between sites with like neighbours, and to about 0.03 electron. In our tests an imbalance of under 0.2 electron followed the gradient poorly.", "At Eu and Sn, a coarser mesh of k-points may change the gradient by up to a quarter, or by 0.04 × 10²¹ V/m² where it is small.", "Where the asymmetry is near 1, Vzz's sign and axis say little.", "The remaining notes are on the crystal's structure and ground state.", "Learned potentials relaxed some other structures of this formula and put them higher, and DFT didn't calculate them, so one may still be lower.", "Going by its formulas, the lowest mixture of competing phases holds more trivalent Eu than the crystal does. r²SCAN binds that ion too weakly, and so puts the crystal too low against that mixture.", "Spin–orbit coupling takes the ground state's density of states at the Fermi level from 0.53 to 0.01 per eV per atom. So large a change may come from a sharp peak, and is then unreliable."]}, "run_times": {"this_property": ["r²SCAN single point with electric field gradients, 2 runs (14 atoms, spin-polarised): 42 s (448 k-points) and 67 s (960 k-points) on 16 vCPUs (AMD EPYC).", "r²SCAN single point (14 atoms, 448 k-points, spin-polarised): 57 s on 16 vCPUs (AMD EPYC).", "Together these used 44 vCPU-minutes."]}}